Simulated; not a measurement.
{"formula": "Ba3Sn2P4", "space_group": "P2_1/c", "property": "point defect", "of": {"defect": "Ge on P's site", "site": ["P", "4e", 0.4688, 0.072, 0.2811]}, "method": {"name": "r²SCAN+rVV10 supercell at one k-point, searched from several starting structures in PBEsol, corrected for its size, and set against HSE06's band edges", "program": "VASP 6.6.1, with our DFT code for the band edges and the permittivity, and pydefect 0.10.1 for the correction", "known_error": "Twenty-four acceptors' levels were 0.26 eV from measured ones on average, and mostly too deep; formation energies were 0.5 eV off for Schottky and Frenkel pairs, nearly all in halides, and a like calculation of neutral oxygen vacancies was 0.8 eV off."}, "caution": "Some of these results are doubtful; see the notes after them.", "values": {"host_band_gap_eV": 1.34, "stable_charges": [1, 0, -1], "transition_levels": [{"charges": "+1/0", "above_valence_band_eV": 0.19, "below_conduction_band_eV": 1.16}, {"charges": "0/-1", "above_valence_band_eV": 0.63, "below_conduction_band_eV": 0.71}], "formation_energy_with_fermi_level_at_valence_band_top_eV": {"+1": 0.73, "0": 0.92, "-1": 1.55}, "formation_energy_with_fermi_level_in_mid_gap_eV": 0.88, "growth_for_these_energies": {"favours_the_defect": "most", "chemical_potentials_from_elements_at_0_K_eV": {"Ge": 0.0, "P": -0.57}, "in_equilibrium_with": ["elemental Ge", "solid BaSn₂ from the Materials Project", "solid Ba₂GeP₂ from the Materials Project"]}, "unpaired_electrons": {"+1": 0, "0": 1, "-1": 0}, "capture_of_a_carrier": {"charge_before": 0, "captures": "electron", "zero_phonon_line_eV": 0.72, "relaxation_energy_eV": 0.17, "mean_phonon_energy_meV": 23, "huang_rhys_factor": 7.3, "classical_barrier_to_nonradiative_capture_eV": 0.43, "emission_peak_if_radiative_eV": 0.54, "emission_width_at_300_K_eV": 0.23}}, "structure": {"cell": {"a": 7.906, "b": 19.331, "c": 7.878, "beta": 112.82}, "sites": [["Ba", "4e", 0.1813, 0.1955, 0.0515], ["Ba", "4e", 0.233, 0.0614, 0.5481], ["Ba", "4e", 0.2968, 0.688, 0.9302], ["Sn", "4e", 0.2276, 0.5055, 0.5542], ["Sn", "4e", 0.3542, 0.6203, 0.413], ["P", "4e", 0.0268, 0.5571, 0.7099], ["P", "4e", 0.0694, 0.6793, 0.1989], ["P", "4e", 0.4421, 0.1897, 0.8166], ["P", "4e", 0.4688, 0.072, 0.2811]], "relaxed_in": "r²SCAN+rVV10", "starting_structure": "a measured one from the Crystallography Open Database"}, "ground_state": {"method": "r²SCAN+rVV10", "program": "our DFT code", "energy_above_hull_meV_per_atom": 0, "magnetic_order": "none"}, "notes_on_the_results": {"notes": ["Charges from +1 to −1 were calculated, in a supercell of 108 atoms whose images lie 13.1 Å apart. There, at one mean-value k-point, away from Γ, VASP relaxed ten defect structures with PBEsol, and then, with r²SCAN+rVV10, the best at each charge that the defect held. A relaxation stops, often at its first step in the second functional, once it is predicted to gain under 4 meV more in the first or 8 meV in the second, and that gain is counted. One that runs out of steps may have up to 50 meV left. The size correction (after Kumagai and Oba) uses a static permittivity of 16.8 to 18.2 by axis. Of three sites it is on the one that is lowest at a charge of −1, by 0.06 and 0.63 eV in PBEsol. Its other charges were started only there, and on another site its levels may differ. Of the four sites that P has, only three were calculated.", "Aligned by the mean electrostatic potential, HSE06's valence-band top lies 0.23 eV below r²SCAN+rVV10's, and its conduction-band bottom 0.18 eV above r²SCAN+rVV10's, whose gap is 0.94 eV with the supercell's settings. These values leave out spin–orbit coupling, which hardly changes the ground state's gap. Unless it is said below, a deep level stays put while those edges move, so its depth changes by that edge's shift.", "At a charge of −1, it has 2 Sn at 2.60 to 2.66 Å and 1 Ba at 3.17 Å, where P had 2 Sn at 2.54 to 2.61 Å and 1 Ba at 3.22 Å. At a charge of 0, with one unpaired electron and 46% of the atoms' spin on one Ge, it has 2 Sn at 2.61 to 2.67 Å, where P had 2 Sn at 2.54 to 2.61 Å. At a charge of +1, it has 2 Sn at 2.60 to 2.65 Å, where P had 2 Sn at 2.54 to 2.61 Å.", "At a charge of 0 the defect can capture an electron from the conduction-band bottom, which frees 0.72 eV. The atoms then move, by 2.0 amu^½ Å in mass-weighted distance, and give 0.17 eV to phonons, so the emission peaks at 0.54 eV. Of that relaxation, 0.06 eV is the correction for the cell's size, mostly for the ions' polarisation beyond it. The motion and its forces are only those within the cell. By the forces that set off that motion, the phonons' mean energy is 23 meV, and so the Huang–Rhys factor is 7.3. That makes the band 0.15 eV wide at half its height in the cold, and 0.23 eV at 300 K. The two states' parabolas cross 0.43 eV up, which is the classical barrier to capture without light. Any error in HSE06's gap passes into these energies. Stiff modes rule the phonons' mean energy, so the Huang–Rhys factor is a lower bound. In our tests in GaN, this method's emission peaks were 0.15 to 0.9 eV too low.", "The level (+1/0) lies inside r²SCAN's own valence band, and would leave the gap if it moved with that edge to HSE06's. Only the nearest neighbours are listed, so longer bonds may be left out.", "The remaining notes are on the crystal's structure and ground state.", "At its size, the gap in r²SCAN+rVV10 is typically 20 to 40% too narrow, by our tests, and can be under half the real one."]}, "run_times": {"this_property": ["Our DFT code, r²SCAN single point (36 atoms, 10 k-points): 37 s on 4 vCPUs (AMD EPYC).", "Our DFT code, r²SCAN single point (36 atoms, 48 k-points): 29 s on 16 vCPUs (AMD EPYC).", "Our DFT code, r²SCAN single point with band energies, 3 runs (36 atoms, 10 k-points): from 17 s (bands at 10 k-points) to 42 s (bands at 43 k-points) on 16 vCPUs (AMD EPYC), summing to 78 s.", "Our DFT code, HSE06 single point with band energies (36 atoms, 6 k-points, bands at 3 k-points): 5.1 min on 32 vCPUs (AMD EPYC).", "Our DFT code, r²SCAN single point with band energies (36 atoms, 20 k-points, bands at 4 k-points): 21 s on 16 vCPUs (AMD EPYC).", "Our DFT code, r²SCAN DFPT Γ-point phonons, permittivity and Born charges with their ground state (36 atoms, 24 k-points, further k-points of its own for the field's response): 8.5 min on 16 vCPUs (AMD EPYC).", "pydefect, finite-size charge corrections, 41 runs: 2 to 9 s each on 4 vCPUs (AMD EPYC), summing to 3.0 min.", "Its runs, timed or not, include those on the perfect crystal, and any on an element, but not those behind its hull of competing phases."]}}